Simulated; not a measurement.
{"property": "core-level binding energies and their shifts (XPS)", "surface": "bare CoSi₂(111), ending in a Si–Co–Si trilayer", "species": "HNEtMe (ethylmethylamine), adsorbed whole. Its N is bonded to 1 Si of the surface.", "structure_from": "r²SCAN+rVV10 in our DFT code relaxed it, after a search with a learned potential. It's the lowest structure found in which the adsorbate stays whole, and its reactions, which may lead lower, weren't searched for. In that functional it lies at -1.57 eV from the clean slab and the free adsorbate.", "series": ["Core levels after adsorption of the secondary amines on bare CoSi₂(111), ending in a Si–Co–Si trilayer, changing the alkyl groups", "Core levels after adsorption of HNEtMe on bare silicides and aluminides, changing the compound"], "slab": "The slab was cut from the bulk crystal, with 3 Si–Co–Si trilayers. The lowest is held at the bulk's places. Here its cell has 54 Si, 27 Co, 3 C, N and 9 H in all, on 1.10 nm², which makes 0.91 of the added species per nm².", "definition": "A binding energy is the energy that takes one electron out of that atom's core shell, with the other electrons relaxed and the nuclei held, as in the main line of an X-ray photoelectron spectrum (XPS). It counts from the Fermi level. For a shift from a gas, the clean face's work function is added. A shift is this line less the other, so that a positive one is a higher binding energy. Its initial-state part is the change in the depth of the shell's Kohn–Sham level without a hole, and its final-state part is the rest, which is negative where the hole is better screened. Satellites, multiplets and vibrations are left out.", "method": "Plane-wave PAW DFT in VASP 6.6.1, in r²SCAN, RPBE and PBEsol, all on that one structure, with a cutoff of 450 eV, real-space projectors, Gaussian smearing of 0.15 eV, a shifted 3×3 mesh, and the Coulomb kernel cut off across the vacuum. The PAW files are Si_GW, Co, C, N_GW and H. Each energy is the difference of two self-consistent total energies, with and without the hole (ΔSCF). The hole is spherical and has no spin, and the rest of the core is frozen. The runs have no spin. The electron goes to the Fermi level. Our own classical correction, for a charge and its mirror image with the calculated dipole, takes out the repulsion of the hole's periodic images. Charges are Bader's, from critic2, and count the hole's own. They're only a rough guide to a shift, since a hole makes its atom's basin swell, and the border between two atoms of one element moves easily. So a species' gain of Bader electrons overstates what the hole draws from the slab, most of all where its atom is bonded to the surface. A bond here is a distance within about 0.4 Å of the sum of two covalent radii.", "scale": "The calculation gives only differences, so each functional is made to match one measured line of each element, which no shift depends on: N 1s at 405.52 eV in NH3 gas (as given by Jana and Herbert, 2023); C 1s at 290.84 eV in CH4 gas (as given by Wang and Chong, 2025); Si 2p3/2 at 107.1 eV in SiH4 gas (our estimate from the 107.3 eV that Ozaki et al., 2016 give for Si 2p, which we take for the doublet's centre); Co 2p3/2 at 778.06 eV from the Fermi level in CoTe₂ (as given by Shelke et al., 2025).", "known_errors": "Our lab check was on faces of metals, clean and with atoms or small molecules. r²SCAN missed 19 measured shifts of the substrate's own top atoms by 0.07 eV on average, or 20% of their mean size (RPBE by 0.06 eV and PBEsol by 0.06 eV), and by 0.1 at most, and had the right sign in 15 of the 15 of 0.2 eV or more. It missed 34 binding energies by 0.20 eV on average, or 0.05% (RPBE by 0.26 eV and PBEsol by 0.27 eV), and by 0.7 at most. In a change of those from one species or surface to another it missed by 0.29 eV, or 23% of the changes' mean size. That met our own marks. It had no case like this one, with such a species on this sort of substrate, so these values' errors may be larger. The scale of Co is set in a metallic crystal, and carries over to other materials less well. On such scales r²SCAN's binding energies of gases were off from measurements by -0.1 to +0.1 eV for Sn, -1.2 to -0.3 eV for Ti, -1.1 to -0.3 eV for Cr, +0.3 to +0.4 eV for Fe and +0.2 to +0.9 eV for Co (at most 0.3%), and no other element was tested. A distance between such a line and another element's has that error too, and shifts between like compounds should be surer. On the molecules by which we chose the PAW files, r²SCAN's shifts differed on average from those of all-electron PySCF, whose whole core relaxes, by 0.04 eV for N (1%; 8 molecules; 0.02 eV in the final-state part alone), 0.05 eV for C (1%; 10 molecules; 0.03 eV in the final-state part alone), 0.18 eV for Si (7%; 6 molecules; 0.11 eV in the final-state part alone) and 0.04 eV for Co (5%; 2 molecules; 0.17 eV in the final-state part alone). In tests on Al, Cu or Ru, a line moved by 0.02 eV on average and 0.07 at most with the holes twice as far apart, at the same coverage (6 holes, in PBEsol); by 0.01 eV on average and 0.02 at most with a finer k-mesh (6 holes, in PBEsol); by 0.04 eV on average and 0.14 at most with a cutoff of 600 eV and exact projectors (6 holes, in r²SCAN). At the top of a tall species the holes' distance moved one by 0.11 eV. No thicker slab of a metal was tested. No shift of a surface species from a free molecule was checked against measurements, and such a one also has the error of the face's vacuum level. The lines are for this coverage, and include the field of the species in the other cells. In three PBEsol tests outside metals, a quarter of the coverage moved a line by 0.14 to 0.37 eV, or 14 to 27% of the species' change to the vacuum level. A line also depends on its structure: bonds 0.02 Å shorter moved one molecule's Hf 4f by 0.22 eV.", "substrate": {"about": "Its own lines are of a hole in a supercell of 81 atoms of the bulk crystal, at the slab's calculated lattice. The scales' crystals have lattices of their own, so even a pure metal's line can differ a little from the one that sets its scale.", "binding_energy_eV": {"Co 2p3/2": {"r²SCAN": 778.54, "RPBE": 778.61, "PBEsol": 778.59}, "Si 2p3/2": {"r²SCAN": 99.39, "RPBE": 99.5, "PBEsol": 99.58}}, "clean_face's_work_function_eV": {"r²SCAN": 5.29, "RPBE": 5.06, "PBEsol": 5.2}, "work_function_with_the_species_in_r²SCAN_eV": 3.94}, "lines": [{"line": "N 1s", "atom": "N1", "which_is": "N in HNEtMe, bonded to H and 2 C, and to Si of the surface", "atoms_like_it_with_itself": 1, "bond_lengths_ang": {"H": [1.02], "C": [1.49, 1.5], "surface Si": [1.96]}, "height_over_the_clean_face's_outermost_heavy_atom_ang": 1.9, "binding_energy_eV": {"r²SCAN": 400.6, "RPBE": 400.64, "PBEsol": 400.68}, "shifts": [{"from": "free HNEtMe's N bonded to H and 2 C", "eV": {"r²SCAN": 1.25, "RPBE": 1.08, "PBEsol": 1.14}, "initial-state_part_in_r²SCAN_eV": 4.08, "final-state_part_in_r²SCAN_eV": -2.83}], "in_r²SCAN": {"bader_charge_without_and_with_the_hole_e": [-1.34, -1.29], "species'_gain_of_bader_electrons_with_the_hole": 0.33, "correction_for_the_hole's_images_already_included_eV": -0.05}}, {"line": "C 1s", "atom": "C2", "which_is": "C in HNEtMe, bonded to 2 H, N and C", "atoms_like_it_with_itself": 1, "bond_lengths_ang": {"H": [1.09, 1.09], "N": [1.5], "C": [1.51]}, "height_over_the_clean_face's_outermost_heavy_atom_ang": 2.5, "binding_energy_eV": {"r²SCAN": 286.03, "RPBE": 286.06, "PBEsol": 286.05}, "shifts": [{"from": "free HNEtMe's C bonded to 2 H, N and C", "eV": {"r²SCAN": 0.0, "RPBE": -0.14, "PBEsol": -0.11}, "initial-state_part_in_r²SCAN_eV": 2.16, "final-state_part_in_r²SCAN_eV": -2.16}], "in_r²SCAN": {"bader_charge_without_and_with_the_hole_e": [0.3, -0.8], "species'_gain_of_bader_electrons_with_the_hole": 0.3, "correction_for_the_hole's_images_already_included_eV": -0.1}}, {"line": "C 1s", "atom": "C3", "which_is": "C in HNEtMe, bonded to 3 H and N", "atoms_like_it_with_itself": 1, "bond_lengths_ang": {"H": [1.09, 1.09, 1.09], "N": [1.49]}, "height_over_the_clean_face's_outermost_heavy_atom_ang": 2.6, "binding_energy_eV": {"r²SCAN": 286.0, "RPBE": 286.02, "PBEsol": 285.97}, "shifts": [{"from": "free HNEtMe's C bonded to 3 H and N", "eV": {"r²SCAN": -0.02, "RPBE": -0.18, "PBEsol": -0.15}, "initial-state_part_in_r²SCAN_eV": 2.21, "final-state_part_in_r²SCAN_eV": -2.23}], "in_r²SCAN": {"bader_charge_without_and_with_the_hole_e": [0.25, -0.83], "species'_gain_of_bader_electrons_with_the_hole": 0.33, "correction_for_the_hole's_images_already_included_eV": -0.08}}, {"line": "C 1s", "atom": "C4", "which_is": "C in HNEtMe, bonded to 3 H and C", "atoms_like_it_with_itself": 1, "bond_lengths_ang": {"H": [1.09, 1.09, 1.09], "C": [1.51]}, "height_over_the_clean_face's_outermost_heavy_atom_ang": 3.7, "doubt": "With a hole in every cell the work function is under 2 eV, so the species probably draws too many electrons. In one such test, putting the holes twice as far apart cut those by 30%, and the line by 0.11 eV.", "binding_energy_eV": {"r²SCAN": 285.63, "RPBE": 285.74, "PBEsol": 285.68}, "shifts": [{"from": "free HNEtMe's C bonded to 3 H and C", "eV": {"r²SCAN": 0.33, "RPBE": 0.24, "PBEsol": 0.26}, "initial-state_part_in_r²SCAN_eV": 1.92, "final-state_part_in_r²SCAN_eV": -1.59}], "in_r²SCAN": {"bader_charge_without_and_with_the_hole_e": [0.06, -1.11], "species'_gain_of_bader_electrons_with_the_hole": 0.3, "correction_for_the_hole's_images_already_included_eV": -0.24}}, {"line": "Si 2p3/2", "atom": "Si5", "which_is": "surface Si bonded to 3 Co and 3 Si, and to N of the species", "atoms_like_it_with_itself": 1, "bond_lengths_ang": {"Co": [2.27, 2.28, 2.3], "Si": [2.58, 2.59, 2.59], "species N": [1.96]}, "height_over_the_clean_face's_outermost_heavy_atom_ang": 0.0, "binding_energy_eV": {"r²SCAN": 99.44, "RPBE": 99.53, "PBEsol": 99.62}, "shifts": [{"from": "the substrate's own line", "eV": {"r²SCAN": 0.05, "RPBE": 0.04, "PBEsol": 0.04}, "initial-state_part_in_r²SCAN_eV": 0.09, "final-state_part_in_r²SCAN_eV": -0.04}], "in_r²SCAN": {"bader_charge_without_and_with_the_hole_e": [0.88, 0.02], "correction_for_the_hole's_images_already_included_eV": 0.0}}], "agreement_of_the_functionals": {"shifts_whose_sign_they_agree_on": 2, "shifts_whose_sign_they_disagree_on": 0, "other_shifts_within_0.1_eV_of_zero_in_one_or_more": 3, "their_mean_span": "0.12 eV, or 35% of the shifts' mean size"}, "clean_face's_top_atoms'_binding_energies_in_r²SCAN_eV": ["Si bonded to 3 Co and 3 Si, 0.0 Å deep: 98.54", "Si bonded to 4 Co and 3 Si, 1.4 Å deep: 99.23", "Si bonded to 4 Co, 2.9 Å deep: 99.33"], "structure": {"about": "In Å, with z along the outward normal. The atoms with lines are numbered, and the rest of the species and the slab's nearest atoms follow.", "cell_ang": [[11.259, 0.0, 0.0], [-5.629, 9.75, 0.0], [0.0, 0.0, 23.0]], "atoms": ["N1 0.00 0.00 0.00", "C2 1.24 -0.54 0.65", "C3 -0.48 1.21 0.71", "C4 0.92 -1.44 1.82", "Si5 0.16 0.18 -1.95", "H 1.84 -1.80 2.27", "H 0.36 -2.31 1.48", "H 0.34 -0.93 2.59", "H 1.84 0.33 0.93", "H 1.80 -1.09 -0.10", "H -0.72 -0.73 0.07", "H 0.17 2.04 0.45", "H -1.50 1.44 0.39", "H -0.46 1.04 1.79", "Co 2.05 1.26 -2.61", "Co -1.71 1.27 -2.67", "Co 0.17 -2.00 -2.65", "Si -1.71 -0.92 -3.34", "Si 0.18 2.36 -3.34", "Si 2.06 -0.91 -3.34", "Si 2.04 -3.09 -1.95", "Si 3.92 0.18 -1.92", "Si -1.72 3.43 -1.97", "Si -1.69 -3.08 -1.92", "Si 2.05 3.42 -1.91", "Co 3.93 -1.99 -2.54", "Si -3.58 0.19 -1.94"]}, "run_times": ["the ground state of a slab in VASP, in PBEsol and then RPBE and then r²SCAN (94 atoms): 1,809 s on 16 vCPUs (Intel Xeon).", "a core hole of a slab in VASP, in PBEsol and then RPBE and then r²SCAN, 5 runs (94 atoms): 1,588 to 3,158 s each on 16 vCPUs (AMD EPYC, Intel Xeon)."]}